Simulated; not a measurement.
{"formula": "C24H24N2O2", "space_group": "P-1", "property": "orbital make-up of the electronic states", "method": {"name": "r²SCAN+rVV10, with Löwdin's projections of the states", "program": "our DFT code", "known_error": "In our tests on 61 crystals, our DFT code and VASP agreed within 0.05 eV on a centre and 1 point on a share nine times in ten, but another choice of orbitals often changes a share by 10 to 60% of itself, and typically moves a centre by 0.1 eV, or by 0.3 for an early metal's d and 0.7 for a metal's p."}, "notes": ["Our DFT code projects the states on free atoms' orbitals, made orthogonal by Löwdin's method, and our own script averages over energy, so counts and shares are approximate.", "A shell's centre is the mean energy of the middle 80% of its filled states, over all its element's atoms, and its marks are the means around their 10% and 90% points. Its count includes its share of the bonds, so a formally empty shell has one too.", "What a shell has below the lowest energy that is counted, as in the 2s bands of N, O and F, is left out, so its count can be short.", "Energies are from the valence-band top, and states are counted down to −12 eV. A shell may have gaps between its marks, so its centre is a mean and needn't be a level. Weight in a distant band can pull a mark far out, and the centre too.", "The shares of the highest filled and the lowest empty state are means over any states that are degenerate with them. Those within 0.3 eV can differ, since a flatter band nearby can outweigh that state.", "The rest of the states lies in shells that aren't named, such as most elements' outer s, or in no orbital, as between the atoms."], "caution": "The crystal's structure or ground state is in some doubt; see the notes after the results.", "structure": {"cell": {"a": 4.513, "b": 9.186, "c": 11.889, "alpha": 104.78, "beta": 96.89, "gamma": 97.6}, "sites": [["C", "2i", 0.0017, 0.2577, 0.4558], ["C", "2i", 0.068, 0.3487, 0.296], ["C", "2i", 0.1164, 0.8261, 0.4707], ["C", "2i", 0.1186, 0.7647, 0.6588], ["C", "2i", 0.2576, 0.0121, 0.8144], ["C", "2i", 0.2683, 0.3829, 0.4927], ["C", "2i", 0.3117, 0.4384, 0.3956], ["C", "2i", 0.3731, 0.8778, 0.7352], ["C", "2i", 0.3953, 0.2617, 0.9735], ["C", "2i", 0.4121, 0.3862, 0.707], ["C", "2i", 0.4554, 0.4434, 0.6021], ["C", "2i", 0.4861, 0.87, 0.1038], ["H", "2i", 0.102, 0.9676, 0.8666], ["H", "2i", 0.1252, 0.0662, 0.7584], ["H", "2i", 0.1805, 0.3862, 0.7249], ["H", "2i", 0.2668, 0.3204, 0.9203], ["H", "2i", 0.242, 0.2208, 0.0276], ["H", "2i", 0.3294, 0.8274, 0.1563], ["H", "2i", 0.3539, 0.9251, 0.0482], ["H", "2i", 0.4203, 0.6548, 0.9675], ["H", "2i", 0.4333, 0.5444, 0.2149], ["H", "2i", 0.4518, 0.2682, 0.6902], ["H", "2i", 0.527, 0.9216, 0.6826], ["H", "2i", 0.4973, 0.822, 0.7924], ["O", "2i", 0.0179, 0.3629, 0.1971], ["N", "2i", 0.2179, 0.8947, 0.4109]], "relaxed_in": "r²SCAN+rVV10", "starting_structure": "a measured one from the Crystallography Open Database"}, "values": {"filled_shells": {"C 2p": {"electrons_per_atom": 2.8, "centre_eV": -4.78, "lower_mark_eV": -8.8, "upper_mark_eV": -1.8}, "H 1s": {"electrons_per_atom": 0.7, "centre_eV": -4.67, "lower_mark_eV": -9.8, "upper_mark_eV": -2.1}, "O 2p": {"electrons_per_atom": 4.5, "centre_eV": -4.01, "lower_mark_eV": -7.2, "upper_mark_eV": -1.0}, "N 2p": {"electrons_per_atom": 3.5, "centre_eV": -3.57, "lower_mark_eV": -4.8, "upper_mark_eV": -2.1}}, "shares_within_0.3_eV_of_the_valence_band_top_percent": {"C 2p": 91, "N 2p": 5, "H 1s": 2, "O 2p": 1, "the rest": 1}, "shares_within_0.3_eV_of_the_conduction_band_bottom_percent": {"C 2p": 67, "O 2p": 25, "N 2p": 5, "H 1s": 1, "the rest": 2}, "shares_of_the_highest_filled_state_percent": {"C 2p": 93, "N 2p": 4, "H 1s": 2, "the rest": 1}, "shares_of_the_lowest_empty_state_percent": {"C 2p": 66, "O 2p": 25, "N 2p": 6, "H 1s": 1, "the rest": 2}}, "ground_state": {"method": "r²SCAN+rVV10", "program": "our DFT code", "energy_above_hull_meV_per_atom": 193, "magnetic_order": "none"}, "notes_on_the_results": {"notes": ["The remaining notes are on the crystal's structure and ground state.", "Its volume ends 9% smaller than in the measured structure from which it began. The calculation leaves out thermal and zero-point expansion.", "In our tests on crystals of molecules, so narrow a gap in r²SCAN+rVV10 was typically 25 to 40% narrower than HSE06's, which may itself be too narrow."]}, "run_times": {"this_property": ["Our DFT code, r²SCAN+rVV10 single point with density of states (52 atoms, 84 k-points, 455-point k-mesh for the density of states): 2.2 min on 16 vCPUs (Intel Xeon)."]}}